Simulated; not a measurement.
{"formula": "Be3Mn4Si3O12S", "space_group": "P-43n", "property": "lattice thermal conductivity", "of": {"temperature_K": 300}, "method": {"name": "the phonons' Boltzmann equation with three-phonon, four-phonon and isotope scattering but none by spins, and wave-like tunnelling between branches, on forces from r²SCAN+U", "program": "The DFT code, phono3py 4.13 and FourPhonon 1.3, with our own scripts for the force constants", "known_error": "In our test of r²SCAN near 300 K on 44 crystals that are bonded in three dimensions, it lay typically 13% above single crystals' measured values and 50% above polycrystals', and one in ten was off by a factor of 2. None of those was a metal or a magnet, or held hydrogen."}, "notes": ["The conductivity is a mean over directions, for the perfect lattice as it is at 0 K, whether or not that survives to this temperature.", "The force constants were fitted to the forces in 32 randomly displaced supercells, with Born charges found by perturbation theory with PBEsol+U, on the crystal as relaxed in that, with a U of 3.9 eV on Mn.", "The strongest bonds set the cubic forces' share, which says little of a loosely held atom.", "The carriers' medians are weighted by the heat that each mode carries, and that of the free path needn't be the product of the other two. These medians follow whichever modes still carry the heat, so more scattering can raise them.", "Branches are counted from the lowest at each wavevector.", "The phonons' mesh has 125 wavevectors, and a listed mode's share of the heat is that of all its equivalent wavevectors together. The modes nearest Γ also stand for the longer waves that the mesh misses, so their shares, and those of the lowest frequencies, depend on the mesh.", "Tunnelling between branches is in the conductivity, and is left out of the shares of the heat and of the medians.", "The crystal is taken as perfectly ordered, and any mixing of its elements on one kind of site, as in a solid solution, would usually lower the conductivity, and greatly if their masses differ widely.", "The heat capacity and the diffusivity too are the vibrations' alone.", "Wavevectors q are in the reciprocal axes of the conventional cell.", "The remaining notes are on the crystal's structure and ground state.", "In our tests on oxides, the gap in r²SCAN with a U missed measured ones by 0.5 eV on average, and was about as often too wide as too narrow.", "r²SCAN+U can choose the wrong magnetic order, or give one to a crystal that really has none."], "values": {"conductivity_W_per_m_K": 13, "isotopically_pure_conductivity_W_per_m_K": 13, "conductivity_in_100_nm_grains_W_per_m_K": 5.4, "frequency_below_which_heat_is_carried_in_100_nm_grains_cm-1": {"50%": 80, "90%": 191}, "percent_of_heat_by_the_lowest_three_branches_in_100_nm_grains": 60, "lattice_thermal_diffusivity_mm2_per_s": 6.0, "isochoric_heat_capacity_MJ_per_m3_K": 2.18, "heat_carriers": {"median_free_path_nm": 180, "median_speed_km_per_s": 3.4, "median_lifetime_ps": 40, "percent_of_heat_capacity_that_carries_half_the_heat": 0.44}, "frequency_below_which_heat_is_carried_cm-1": {"50%": 55, "90%": 125}, "percent_of_heat_by_frequency_cm-1": {"0 to 40": 29, "40 to 60": 25, "60 to 80": 19, "80 to 100": 11, "100 to 120": 5, "120 to 140": 3, "140 to 160": 1, "160 to 180": 1, "180 to 200": 2, "over 200": 4}, "percent_of_heat_by_branch": {"1": 34, "2": 27, "3": 21, "4": 2, "5": 3, "6": 1, "7 to 138": 12}, "modes_that_carry_the_most_heat": [{"branch": 3, "at": "q = (1/5, 0, 0)", "equivalent_wavevectors": 6, "frequency_cm-1": 58, "speed_km_per_s": 7.0, "lifetime_ps": 46, "percent_of_heat": 11.6}, {"branch": 1, "at": "q = (1/5, 1/5, 0)", "equivalent_wavevectors": 12, "frequency_cm-1": 39, "speed_km_per_s": 3.3, "lifetime_ps": 110, "percent_of_heat": 10.1}, {"branch": 1, "at": "q = (1/5, 0, 0)", "equivalent_wavevectors": 6, "frequency_cm-1": 33, "speed_km_per_s": 4.0, "lifetime_ps": 120, "percent_of_heat": 9.3}, {"branch": 2, "at": "q = (1/5, 0, 0)", "equivalent_wavevectors": 6, "frequency_cm-1": 33, "speed_km_per_s": 4.0, "lifetime_ps": 120, "percent_of_heat": 9.3}, {"branch": 3, "at": "q = (1/5, 1/5, 0)", "equivalent_wavevectors": 12, "frequency_cm-1": 84, "speed_km_per_s": 6.6, "lifetime_ps": 21, "percent_of_heat": 8.0}, {"branch": 2, "at": "q = (1/5, 1/5, 0)", "equivalent_wavevectors": 12, "frequency_cm-1": 46, "speed_km_per_s": 3.7, "lifetime_ps": 60, "percent_of_heat": 7.3}, {"branch": 1, "at": "q = (2/5, 1/5, 0)", "equivalent_wavevectors": 24, "frequency_cm-1": 62, "speed_km_per_s": 3.0, "lifetime_ps": 38, "percent_of_heat": 4.7}, {"branch": 1, "at": "q = (1/5, 1/5, 1/5)", "equivalent_wavevectors": 8, "frequency_cm-1": 50, "speed_km_per_s": 3.3, "lifetime_ps": 55, "percent_of_heat": 3.2}], "heat_capacity_weighted_anharmonic_linewidth_percent_of_frequency": 1.1, "cubic_forces_at_classical_thermal_displacements_percent_of_harmonic": 15, "four_phonon_percent_of_heat_carrying_phonons_scattering": 5, "tunnelling_percent_of_conductivity": 4}, "structure": {"cell": {"a": 8.296}, "sites": [["Be", "6c", 0.25, 0.5, 0], ["Mn", "8e", 0.171, 0.171, 0.171], ["Si", "6d", 0.25, 0, 0.5], ["O", "24i", 0.0828, 0.3589, 0.6414], ["S", "2a", 0, 0, 0]], "relaxed_in": "r²SCAN+U (U = 1.7 eV on Mn)", "starting_structure": "a calculated one from the Materials Project"}, "ground_state": {"method": "r²SCAN+U", "program": "dft", "energy_above_hull_meV_per_atom": 0, "magnetic_order": "antiferromagnetic"}, "notes_on_the_results": {"notes": ["The forces are those of the antiferromagnetic state that was calculated, at 0 K. Its spins then have less symmetry than the crystal, so the fit averages the force constants over their domains, and misses the harmonic forces by 0.2%. Heat that the spins carry is left out, and so is their scattering of phonons. That scattering would lower the lattice's part, above all where the spins are disordered. In our test at 300 K, MnF₂, MnO and MnTe, and NiO and Fe₂O₃ with a U, came out at 0.7 to 1.4 times their measured conductivities, but Cr₂O₃ at 3.4 times.", "The conductivity would be 5% higher without four-phonon scattering, and unchanged in the relaxation-time approximation.", "Our own correction for the longest sound waves, which phono3py's mesh samples poorly, gives 22% of the conductivity.", "The grains' walls are taken to scatter every phonon. The conductivity in grains includes 0.55 W/(m K) of tunnelling, which was calculated again with the walls' scattering added to the modes' widths.", "Tunnelling isn't calculated again for the mean values without four-phonon scattering and with one isotope of each element, but is held at 0.56 W/(m K).", "By the fitted force constants, the lowest optical mode at Γ is 94 cm⁻¹, with 67% of its kinetic energy on Mn, 19% on S and 10% on O; and the lowest mode of the waves that double the cell, at X, is 73 cm⁻¹, moving the atoms mostly across the wavevector, with 50% of its kinetic energy on Mn, 27% on O and 12% on Si. A mode can be low because its atoms are heavy, so these shares needn't show which atom is held most loosely.", "A separate calculation of its harmonic spectrum, by frozen waves, found no imaginary mode at its own wavevectors."]}, "run_times": {"this_property": ["Drawing of randomly displaced supercells: 4 s on 4 vCPUs (AMD EPYC).", "r²SCAN+U single point, 36 runs (spin-polarised): from 17 s (138 atoms, 1 k-point) to 2.3 min (230 atoms, 4 k-points) on 16 vCPUs (AMD EPYC), summing to 26 min.", "PBEsol+U single point, 2 runs (46 atoms, spin-polarised): 26 s (3×3×3 k-mesh) and 55 s (5×5×5 k-mesh) on 16 vCPUs (AMD EPYC).", "PBEsol+U relaxation (46 atoms, 3×3×3 k-mesh, spin-polarised, 6 steps): 33 s on 16 vCPUs (AMD EPYC).", "PBEsol+U single point with band energies, 2 runs (46 atoms, 5×5×5 k-mesh, spin-polarised): 80 s (bands at 31 k-points) and 1.9 min (bands at 71 k-points) on 16 vCPUs (AMD EPYC).", "PBEsol+U DFPT permittivity and Born charges with their ground state (46 atoms, 3×3×3 k-mesh, further k-points of its own for the field's response, spin-polarised): 2.0 min on 16 vCPUs (AMD EPYC).", "phono3py and FourPhonon, phonon Boltzmann transport with three-phonon scattering and randomly sampled four-phonon processes, after a fit of force constants to given forces (46 atoms, 125 three-phonon q-points): 3.1 min on 16 vCPUs (Intel Xeon).", "Together these used 9.6 vCPU-hours."]}}